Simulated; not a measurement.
{"formula": "Mg5CdO6", "space_group": "C2/m", "property": "point defect", "of": {"defect": "Al on Mg's site", "site": ["Mg", "2a", 0, 0, 0]}, "method": {"name": "r²SCAN supercell at one k-point, searched from several starting structures in PBEsol, corrected for its size, and set against HSE06's band edges", "program": "VASP 6.6.1, with our DFT code for the band edges and the permittivity, and pydefect 0.10.1 for the correction"}, "notes": ["Charges from +1 to −1 were calculated, in a supercell of 96 atoms whose images lie 10.6 Å apart. There, at one mean-value k-point, away from Γ, VASP relaxed twelve defect structures with PBEsol, and then, with r²SCAN, the best at each charge that the defect held. A relaxation stops, often at its first step in the second functional, once it is predicted to gain under 4 meV more in the first or 8 meV in the second, and that gain is counted. One that runs out of steps may have up to 50 meV left. The size correction (after Kumagai and Oba) uses a static permittivity of 12.3 to 13.0 by axis. Of three sites it is on the one that is lowest at a charge of +1, by 0.00 and 0.10 eV in PBEsol. Its other charges were started only there, and on another site its levels may differ.", "The remaining notes are on the crystal's structure and ground state.", "The gap in r²SCAN is typically 20 to 30% too narrow, by our tests."], "caution": "Some of these results are doubtful; see the notes after them.", "structure": {"cell": {"a": 5.284, "b": 9.145, "c": 5.275, "beta": 109.63}, "sites": [["Mg", "2a", 0, 0, 0], ["Mg", "4g", 0, 0.3331, 0], ["Mg", "4h", 0, 0.1675, 0.5], ["Cd", "2d", 0, 0.5, 0.5], ["O", "4i", 0.2371, 0, 0.7657], ["O", "8j", 0.2373, 0.1761, 0.2434]], "relaxed_in": "r²SCAN", "starting_structure": "a calculated one from the Alexandria database"}, "values": {"host_band_gap_eV": 4.55, "stable_charges": [1, 0], "transition_levels": [{"charges": "+1/0", "above_valence_band_eV": 4.53, "below_conduction_band_eV": 0.03, "kind": "shallow donor"}], "formation_energy_with_fermi_level_at_valence_band_top_eV": {"+1": -1.88, "0": 2.65}, "formation_energy_with_fermi_level_in_mid_gap_eV": 0.4, "growth_for_these_energies": {"favours_the_defect": "most", "chemical_potentials_from_elements_at_0_K_eV": {"Al": -4.65, "Mg": -3.43}, "in_equilibrium_with": ["the phases into which the crystal would decompose, in its place", "elemental Cd", "solid CdO from the Materials Project", "solid MgO from the Materials Project", "solid MgAl₂O₄ from the Materials Project"]}}, "ground_state": {"method": "r²SCAN", "program": "our DFT code", "energy_above_hull_meV_per_atom": 55, "magnetic_order": "none"}, "notes_on_the_results": {"notes": ["Aligned by the mean electrostatic potential, HSE06's valence-band top lies 0.81 eV below r²SCAN's, and its conduction-band bottom 0.11 eV above r²SCAN's, whose gap is 3.63 eV with the supercell's settings. Unless it is said below, a deep level stays put while those edges move, so its depth changes by that edge's shift.", "The level (+1/0) is shallow: no deeper state of its electron was found by a search that began in PBEsol, and a hydrogen-like model with a calculated band mass of 0.34 free-electron masses binds it by roughly 0.029 eV.", "At a charge of +1, it has 6 O at 1.92 to 2.02 Å, where Mg had 6 O at 2.03 to 2.18 Å.", "These energies put the crystal 55 meV per atom above its competing phases of other formulas, so it is taken as level with them, which narrows the chemical potentials' range or fixes them.", "At a charge of −1 the extra electrons spread widely from each of the search's usual starting structures that settled in PBEsol, whose conduction band lies too low. So four distorted starting structures were relaxed again at a k-point where that band lies 0.78 eV higher. None gave a settled structure with those electrons localised in the gap. A DX centre isn't ruled out.", "O₂ is taken as no richer than at 1000 K and 1 bar, and all else is at 0 K. With the Fermi level less than 1.88 eV above the valence-band top its energy is below zero, so it would form until it had pushed the Fermi level back. No growth is in equilibrium with so unstable a crystal. Its own atoms' chemical potentials are on average 0.05 eV higher than those that are used, and one element's may be many times that, which would shift the formation energies, but not the levels.", "Only the nearest neighbours are listed, so longer bonds may be left out. HSE06 often makes so wide a gap too narrow, by a few tenths of an eV or, in the widest, by over 2 eV, so levels may lie further from one edge or both than is given, and one just inside the true gap may be missed. The edges' error also passes into the formation energies of charged states, and of those with a shallow or localised carrier."], "on_the_method": {"known_error": "Twenty donors' levels were 0.15 eV from measured ones on average, but the seven deeper than 0.1 eV were 0.4 off and the worst 1.4; formation energies were 0.5 eV off for Schottky and Frenkel pairs, nearly all in halides, and a like calculation of neutral oxygen vacancies was 0.8 eV off."}}, "run_times": {"this_property": ["Our DFT code, r²SCAN single point (12 atoms, 100 k-points): 6 s on 4 vCPUs (AMD EPYC).", "Our DFT code, HSE06 single point with band energies (12 atoms, 36 k-points, bands at 1 k-point): 17 s on 16 vCPUs (AMD EPYC).", "Our DFT code, r²SCAN single point with band energies (12 atoms, 180 k-points, bands at 4 k-points): 9 s on 4 vCPUs (AMD EPYC).", "Our DFT code, r²SCAN DFPT Γ-point phonons, permittivity and Born charges with their ground state (12 atoms, 100 k-points, further k-points of its own for the field's response): 24 s on 16 vCPUs (AMD EPYC).", "pydefect, finite-size charge corrections, 14 runs: 2 to 3 s each on 4 vCPUs, summing to 36 s.", "Its runs, timed or not, include those on the perfect crystal, and any on an element, but not those behind its hull of competing phases."]}}